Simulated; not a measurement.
{"formula": "LaMgRh2Ga2", "space_group": "P-3m1", "property": "optical response and colour of a metal", "method": {"name": "r²SCAN", "program": "dft", "known_error": "In our tests on 21 metals, its reflectance near 633 nm missed the measured one by 4 percentage points in the median, but by 19 to 28 in copper, TiN and AuAl₂, and in an earlier test by 38 in VN."}, "notes": ["The spectrum is that of independent particles, without local fields or spin–orbit coupling. The free electrons' damping isn't calculated, but taken as 0.1 eV. The transitions between bands are smeared by 0.1 eV, and their lifetimes, which would smooth peaks and dips, are left out.", "A reflectance is a flat surface's at normal incidence, and the colour is that of its mirror reflection in daylight. They and ε are means over polarisations. The film is free-standing and has that mean ε, and the sunlight is AM1.5G. The sphere is far smaller than the wavelength, and a value for a range is a mean over photon energy.", "r²SCAN misplaces the f levels of La, so the transitions from or to them are unreliable.", "The lowest plasmon is taken as the first energy at which ε₁ rises through zero with an ε₂ under 2, or under 5 if that zero is sharp. The strongest peak of energy loss can lie far higher. Over 8 eV ε₁ often grazes zero, so the plasmon can be many eV wide, and another zero could have counted. Its energy hasn't been tested against measurement."], "values": {"unscreened_plasma_energy_of_free_electrons_eV": 3.87, "least_unscreened_plasma_energy_over_polarisations_eV": 2.54, "polarisation_of_plasmon_and_onset": "across c", "lowest_plasmon_eV": 13.94, "interband_onset_eV": null, "reflectance_percent": {"450 nm": 47, "550 nm": 51, "633 nm": 59, "650 nm": 61}, "permittivity_at_633_nm": {"ε1": -5.6, "ε2": 16}, "interband_ε2": {"0.5 eV": 46, "0.75 eV": 38, "1 eV": 34, "1.25 eV": 25, "1.5 eV": 18, "2 eV": 15, "3 eV": 9.4, "5 eV": 6.6}, "plasmonic_quality_−ε1/ε2_at_633_nm": 0.35, "colour_CIELAB": {"L*": 77, "a*": 3, "b*": 5, "C*": 6}, "sunlight_absorbed_by_an_opaque_piece_percent": 42, "daylight_through_a_10_nm_film_percent": 31, "width_of_hyperbolic_range_eV": 0.0, "absorption_of_a_small_sphere_in_water_um2_per_um3": {"400 to 700 nm": 22, "700 to 1350 nm": 5.3}, "mean_interband_ε2_from_800_to_2500_nm": 32}, "structure": {"cell": {"a": 4.331, "c": 7.032}, "sites": [["La", "1a", 0, 0, 0], ["Mg", "1b", 0, 0, 0.5], ["Rh", "2d", "1/3", "2/3", 0.3458], ["Ga", "2d", "1/3", "2/3", 0.7075]], "relaxed_in": "r²SCAN", "starting_structure": "a calculated one from the Alexandria database"}, "ground_state": {"method": "r²SCAN", "program": "dft", "energy_above_hull_meV_per_atom": 1, "magnetic_order": "none"}, "notes_on_the_results": {"notes": ["The free electrons' plasma energy is 3.87 eV (4.4 across c and 2.5 along c). The plasmon is given for light polarised across c, where the crystal conducts best. That polarisation's ε₁ first rises through zero at 4.78 eV, but with an ε₂ of 5.4 that is too damped to count as a plasmon. The lowest zero that is sharp, or has little loss, is the plasmon at 13.94 eV. By axis, the lowest plasmons are: none under 8 eV (a zero at 4.78 eV is too damped) across c and 6.62 eV (a zero at 0.53 eV is too damped) along c.", "Up to 8 eV, the mean ε₂ of the transitions between bands has a local peak of 6.8 at 5.0 eV. For light polarised across c, the ε₂ of the transitions between bands is already over 1 at 0.3 eV, the lowest energy that is looked at, so no onset is given. A clear window, in which it stays under 1 just above the plasmon, is looked for only where the plasmon lies under 5 eV.", "At 633 nm, depending on the polarisation, it reflects 60% across c and 58% along c, a contrast of 2 points.", "The absorption of a small sphere of it in water has no strong, clear peak between 0.5 and 5 eV, but rises to 56 μm² per μm³ by 5 eV. The sphere's plasmon needs ε₁ near −3.5 and a small ε₂.", "From 0.53 eV to 1.82 eV, ε₁ is negative for one polarisation and positive for another, and that is the widest of several such stretches. But to count as hyperbolic it has to be larger in size than ε₂ in both, and no such range is 0.05 eV wide. Within that stretch it comes nearest at 1.44 eV, where ε is −12 + 20i across c and 14 + 16i along c."]}, "run_times": {"this_property": ["r²SCAN single point with independent-particle optics (6 atoms, 600 k-points, 56 empty bands): 12 min on 4 vCPUs (AMD EPYC)."]}}